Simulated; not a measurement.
{"material": "amorphous SiO₂/largely crystalline HfO₂ with an oxide layer of 75% P and 25% Zr", "family": "dipole layers between amorphous silica and largely crystalline hafnia", "design": {"dopant": "Zr", "codopant": "P", "share": 75}, "added_cations_1e14_per_cm2": {"P": 5.44, "Zr": 1.81}, "method": "Learned potentials made this structure. NEP89 quenched the two films, and PET-MAD relaxed them, and then, with every mass set to 25 u, melted the middle of the stack at 5000 K, held it at 3200 K for 4.5 ps, cooled it to 1400 K in 9 ps and then to 100 K, and relaxed it. r²SCAN at 500 eV (PAW, Γ point, dipole correction) then relaxed it for up to 12 steps, towards 0.12 eV/Å. Atoms tagged 0 stayed where the potentials put them, and those tagged 2 moved as one body. The undoped stacks' and crystalline oxides' values were calculated beforehand in the DFT code, with the same PAW files. A threshold shift is the vacuum step of a blank, which is the same stack with a layer of HfO₂, less this stack's. In trials with P alone, no chain of bonds joined the silica to the hafnia in 3 of 16 cells. The shift of such a cell is that of two separate faces with the oxide between them, and not of a bonded gate stack.", "check_against_measurements": "This method missed its check: for six elements, differences between mean shifts were 0.32 V off, where 0.25 was allowed and predicting no change gives 0.44. That supports a large change's direction, and not its size. The other quantities are unchecked. No measured shift was compared for P. No measured shift was compared for Zr.", "limits": "There is no silicon channel, gate metal or fixed charge, and the layer was put at the interface by hand. The potentials have no explicit long-range electrostatics. PET-MAD's energies favour large dipoles more than r²SCAN's do, so it probably exaggerates differences between layers. The slab's free faces can set its gap. The melt's height is fixed by an assumed volume for each oxide, which the added thickness mostly repeats.", "note": "This is one small glass. Its step scatters from glass to glass by 0.6 to 1.2 V, depending on the layer, so only the mean of many is a prediction. A state's shares are as the DFT code divides it among the atoms, and another division would give other shares.", "zero_of_the_shifts": "The blank only adds HfO₂ to HfO₂, which should shift nothing, yet its vacuum step lies 0.26 ± 0.05 V from that of the stack with no layer, for an unknown cause. So the zero of these shifts is unsure by about that much, and those from the blank were mostly more negative than the measured ones.", "threshold_shift_of_all_cells_V": {"mean": -0.471, "standard_error": 0.108, "cells": 128, "mean_from_the_stack_with_no_layer": -0.206}, "r2SCAN": {"vacuum_step_hafnia_less_silica_eV": -1.811, "slab_gap_eV": 4.209, "highest_filled_state_shares": {"Si": 0.04, "O": 0.95, "Hf": 0.0, "P": 0.0, "Zr": 0.01}, "lowest_empty_state_shares": {"Si": 0.0, "O": 0.39, "Hf": 0.61, "P": 0.0, "Zr": 0.0}, "threshold_shift_V": 0.303, "largest_force_left_eV_per_angstrom": 0.214, "dopants": {"P": {"effective_coordination_number": 3.86, "oxygen_bond_angstrom": 1.534, "share_of_its_oxygens_on_Si": 0.05, "share_of_its_oxygens_on_Hf": 0.52}, "Zr": {"effective_coordination_number": 4.45, "oxygen_bond_angstrom": 2.021, "share_of_its_oxygens_on_Si": 0.3, "share_of_its_oxygens_on_Hf": 0.3}}, "Si_O_Si_bridges": 46, "oxygens_on_one_Si": 4, "O_O_bonds": 0}, "structure_from_the_learned_potentials": {"cell_angstrom": [10.5, 10.5, 30.0], "elements": "Si O O O O O O Si O Si O O Si O Si Si O O O O O O O Si O Si Si Si O Si O O Si O Si O O O Si Si O O O O O O Si Si O O O O O O Si Si O O O O O Si Si O O O O Si O Si O Si O Hf Hf O Hf Hf Hf O O Hf Hf O O Hf Hf O Hf O O O O O O O Hf O Hf Hf O O O Hf O O O O O O Hf O O Hf O O O Hf O O O Hf O O O Hf O Hf O O O O O O O Hf Hf O Hf Hf O O O O O O P O O O O P O O P O P O O O O O Zr O O O P P O O Zr", "tags": "000101010101000101100110101010011100000101101001111000110010110010111110122221212221221211212122211112212211221111111222222112211121212112212111111111111111111111111111111", "positions_angstrom": [[4.192, 7.309, 6.208], [10.113, 2.678, 6.884], [5.676, 0.878, 5.086], [4.137, 4.494, 12.109], [7.445, 2.252, 6.592], [2.351, 7.965, 13.121], [2.158, 2.069, 6.363], [5.9, 7.949, 11.556], [2.629, 6.923, 5.981], [0.589, 2.39, 12.003], [1.363, 6.406, 8.309], [2.34, 5.686, 10.672], [7.486, 5.762, 8.543], [6.693, 7.176, 8.43], [5.198, 10.013, 5.906], [8.387, 0.292, 9.777], [8.448, 8.192, 6.342], [7.656, 5.164, 10.016], [7.429, 7.387, 11.26], [10.499, 6.681, 5.941], [5.989, 3.708, 5.219], [3.423, 2.511, 10.73], [1.214, 7.863, 10.782], [3.377, 1.341, 7.159], [10.459, 8.861, 12.814], [1.363, 6.176, 6.681], [9.795, 10.272, 12.353], [5.959, 2.256, 5.969], [6.025, 9.182, 12.544], [1.162, 3.162, 7.045], [6.44, 9.789, 6.927], [8.557, 5.542, 12.562], [1.074, 6.469, 9.923], [9.629, 10.369, 10.74], [8.837, 1.728, 7.189], [5.156, 6.067, 5.849], [8.263, 9.516, 8.745], [6.666, 4.734, 7.589], [5.213, 7.354, 9.047], [9.963, 4.848, 12.98], [4.788, 8.552, 5.302], [6.134, 1.012, 13.467], [4.728, 5.938, 9.72], [4.737, 2.256, 7.069], [7.146, 0.491, 10.856], [1.644, 3.34, 8.6], [6.424, 5.077, 5.995], [6.9, 0.059, 12.459], [8.368, 10.279, 13.069], [1.832, 3.161, 12.675], [10.056, 3.635, 11.885], [8.926, 6.031, 7.859], [8.643, 1.626, 8.797], [3.774, 10.405, 6.575], [3.406, 3.06, 12.298], [8.448, 6.115, 11.062], [4.245, 7.67, 7.806], [7.83, 5.786, 5.494], [5.293, 8.513, 10.143], [1.404, 4.589, 6.358], [0.508, 6.151, 12.912], [0.916, 7.651, 12.371], [8.938, 6.659, 6.349], [8.978, 0.225, 6.577], [0.116, 1.088, 12.844], [2.813, 1.052, 8.656], [9.981, 6.174, 10.375], [2.244, 2.205, 9.646], [0.96, 1.817, 10.535], [3.939, 5.764, 11.145], [4.738, 6.905, 12.044], [8.029, 9.513, 7.135], [8.281, 2.66, 17.249], [9.63, 1.664, 24.487], [4.382, 9.497, 23.386], [0.883, 8.058, 24.91], [6.13, 1.662, 24.487], [0.804, 3.356, 19.589], [9.63, 6.913, 24.486], [6.649, 1.68, 18.745], [2.632, 8.381, 23.093], [7.879, 9.5, 23.389], [2.631, 6.91, 24.483], [2.411, 7.605, 19.755], [0.877, 5.618, 24.852], [0.881, 4.247, 23.384], [9.413, 5.873, 20.803], [7.876, 5.62, 24.859], [2.821, 0.917, 20.898], [3.054, 10.221, 19.145], [7.882, 2.812, 24.913], [7.973, 9.797, 21.3], [6.131, 3.133, 23.098], [9.57, 9.94, 19.286], [7.882, 8.061, 24.914], [4.38, 8.058, 24.912], [7.879, 4.25, 23.387], [4.101, 8.546, 17.455], [8.076, 8.596, 19.525], [6.142, 0.587, 20.744], [10.091, 7.577, 20.13], [2.631, 3.13, 23.092], [4.378, 2.809, 24.912], [4.371, 8.441, 19.595], [7.876, 0.371, 24.862], [9.619, 0.411, 22.902], [2.372, 4.852, 18.991], [7.768, 5.057, 16.192], [0.883, 2.809, 24.911], [2.626, 0.406, 22.901], [2.835, 5.881, 20.834], [9.754, 2.127, 19.362], [6.184, 9.462, 19.45], [6.695, 6.086, 17.492], [1.045, 2.038, 21.124], [4.318, 4.557, 21.192], [7.655, 6.991, 20.778], [0.881, 9.497, 23.385], [9.629, 8.385, 23.098], [6.126, 0.41, 22.902], [0.877, 0.368, 24.854], [4.38, 4.248, 23.384], [2.627, 5.656, 22.9], [6.631, 4.625, 18.985], [4.448, 7.088, 21.187], [6.131, 6.91, 24.486], [6.125, 5.659, 22.9], [6.007, 5.71, 20.7], [4.324, 9.782, 21.267], [4.548, 1.789, 20.79], [4.381, 0.367, 24.857], [0.97, 9.918, 21.128], [6.132, 8.383, 23.098], [7.778, 0.113, 17.091], [9.618, 5.66, 22.901], [7.959, 3.173, 19.501], [9.664, 0.717, 20.842], [9.63, 3.134, 23.098], [2.631, 1.661, 24.484], [0.895, 8.936, 19.283], [4.38, 5.616, 24.856], [10.305, 6.165, 15.918], [7.822, 1.797, 21.003], [0.889, 4.818, 21.15], [3.424, 0.96, 16.822], [2.256, 1.934, 18.873], [7.201, 1.456, 17.25], [6.099, 1.874, 16.251], [0.967, 3.944, 17.282], [2.128, 6.202, 16.831], [9.912, 4.07, 14.393], [2.491, 0.68, 17.942], [3.97, 2.283, 13.572], [9.574, 4.614, 19.199], [0.86, 7.066, 16.45], [8.035, 7.317, 18.028], [2.59, 8.612, 14.494], [1.337, 8.113, 15.358], [7.834, 4.458, 21.242], [5.386, 6.768, 18.985], [3.758, 7.785, 15.084], [5.344, 9.661, 15.545], [9.444, 4.225, 16.271], [3.55, 4.156, 16.809], [1.197, 10.434, 17.685], [5.825, 7.252, 16.112], [2.342, 4.7, 17.413], [4.832, 8.384, 16.143], [0.425, 7.863, 17.616], [2.834, 10.067, 14.479], [4.763, 1.068, 14.927]]}, "structure_after_r2SCAN": {"cell_angstrom": [10.5, 10.5, 30.0], "elements": "Si O O O O O O Si O Si O O Si O Si Si O O O O O O O Si O Si Si Si O Si O O Si O Si O O O Si Si O O O O O O Si Si O O O O O O Si Si O O O O O Si Si O O O O Si O Si O Si O Hf Hf O Hf Hf Hf O O Hf Hf O O Hf Hf O Hf O O O O O O O Hf O Hf Hf O O O Hf O O O O O O Hf O O Hf O O O Hf O O O Hf O O O Hf O Hf O O O O O O O Hf Hf O Hf Hf O O O O O O P O O O O P O O P O P O O O O O Zr O O O P P O O Zr", "tags": "000101010101000101100110101010011100000101101001111000110010110010111110122221212221221211212122211112212211221111111222222112211121212112212111111111111111111111111111111", "positions_angstrom": [[4.192, 7.309, 6.208], [10.113, 2.678, 6.884], [5.676, 0.878, 5.086], [4.034, 4.638, 12.105], [7.445, 2.252, 6.592], [2.726, 8.503, 12.924], [2.158, 2.069, 6.363], [5.894, 8.072, 11.541], [2.629, 6.923, 5.981], [0.678, 2.596, 12.033], [1.363, 6.406, 8.309], [2.341, 5.885, 10.668], [7.486, 5.762, 8.543], [6.693, 7.176, 8.43], [5.198, 10.013, 5.906], [8.433, 0.297, 9.741], [8.448, 8.192, 6.342], [7.746, 5.29, 10.061], [7.431, 7.53, 11.281], [10.499, 6.681, 5.941], [5.989, 3.708, 5.219], [3.492, 2.599, 10.7], [1.402, 8.148, 10.627], [3.377, 1.341, 7.159], [10.871, 9.341, 12.752], [1.363, 6.176, 6.681], [9.848, 10.49, 12.279], [5.959, 2.256, 5.969], [5.959, 9.342, 12.512], [1.162, 3.162, 7.045], [6.44, 9.789, 6.927], [8.835, 5.82, 12.548], [1.119, 6.69, 9.895], [9.722, 10.465, 10.664], [8.837, 1.728, 7.189], [5.156, 6.067, 5.849], [8.263, 9.516, 8.745], [6.666, 4.734, 7.589], [5.213, 7.354, 9.047], [10.333, 5.306, 12.903], [4.788, 8.552, 5.302], [6.552, 1.263, 13.332], [4.748, 5.952, 9.732], [4.737, 2.256, 7.069], [7.205, 0.486, 10.801], [1.644, 3.34, 8.6], [6.424, 5.077, 5.995], [7.017, 0.084, 12.389], [8.448, 10.054, 12.931], [2.031, 2.888, 12.856], [10.551, 4.09, 11.831], [8.926, 6.031, 7.859], [8.643, 1.626, 8.797], [3.774, 10.405, 6.575], [3.531, 3.121, 12.28], [8.524, 6.329, 11.049], [4.245, 7.67, 7.806], [7.83, 5.786, 5.494], [5.282, 8.556, 10.104], [1.404, 4.589, 6.358], [0.808, 6.648, 12.835], [1.253, 8.11, 12.246], [8.938, 6.659, 6.349], [8.978, 0.225, 6.577], [-0.241, 1.488, 12.784], [2.813, 1.052, 8.656], [10.026, 6.518, 10.343], [2.289, 2.237, 9.648], [1.037, 1.91, 10.61], [3.925, 5.89, 11.14], [4.763, 7.003, 12.034], [8.029, 9.513, 7.135], [8.977, 3.224, 17.114], [10.341, 2.645, 24.335], [5.094, 10.478, 23.234], [1.595, 9.039, 24.759], [6.842, 2.643, 24.336], [1.482, 4.266, 19.466], [10.341, 7.894, 24.334], [7.259, 2.55, 18.655], [3.343, 9.362, 22.942], [8.591, 10.481, 23.238], [3.343, 7.891, 24.331], [3.088, 8.472, 19.665], [1.589, 6.598, 24.701], [1.592, 5.228, 23.233], [10.084, 6.836, 20.628], [8.587, 6.601, 24.708], [3.501, 1.805, 20.728], [3.742, 11.058, 18.97], [8.594, 3.793, 24.762], [8.677, 10.731, 21.09], [6.843, 4.114, 22.946], [10.33, 10.864, 19.124], [8.594, 9.042, 24.762], [5.092, 9.039, 24.76], [8.591, 5.231, 23.236], [4.546, 9.144, 17.286], [8.714, 9.646, 19.163], [6.789, 1.503, 20.612], [10.791, 8.508, 19.982], [3.343, 4.111, 22.941], [5.09, 3.79, 24.76], [5.04, 9.294, 19.438], [8.588, 1.352, 24.71], [10.33, 1.392, 22.751], [3.093, 5.673, 18.836], [8.425, 5.701, 16.202], [1.595, 3.79, 24.759], [3.338, 1.387, 22.749], [3.537, 6.756, 20.684], [10.421, 3.048, 19.255], [6.789, 10.367, 19.334], [7.401, 6.916, 17.366], [1.759, 2.971, 20.982], [5.043, 5.488, 21.06], [8.347, 7.939, 20.483], [1.593, 10.478, 23.234], [10.341, 9.366, 22.946], [6.838, 1.39, 22.75], [1.589, 1.348, 24.703], [5.092, 5.228, 23.233], [3.339, 6.637, 22.749], [7.299, 5.501, 18.87], [5.155, 8.009, 21.036], [6.843, 7.891, 24.335], [6.836, 6.64, 22.748], [6.727, 6.665, 20.556], [4.995, 10.709, 21.123], [5.209, 2.713, 20.649], [5.093, 1.348, 24.706], [1.685, 10.84, 20.973], [6.844, 9.364, 22.947], [8.396, 0.703, 17.399], [10.33, 6.641, 22.749], [8.62, 4.068, 19.406], [10.351, 1.607, 20.689], [10.342, 4.115, 22.946], [3.343, 2.642, 24.333], [1.592, 9.787, 19.136], [5.092, 6.597, 24.704], [10.868, 6.826, 15.906], [8.487, 2.727, 20.891], [1.594, 5.753, 20.996], [4.082, 1.731, 16.665], [2.901, 2.746, 18.702], [7.867, 2.095, 17.248], [6.849, 2.29, 16.126], [1.653, 4.684, 17.199], [2.746, 6.913, 16.647], [10.433, 4.602, 14.35], [3.14, 1.491, 17.791], [4.421, 2.596, 13.495], [10.239, 5.513, 19.053], [1.44, 7.752, 16.353], [8.696, 8.249, 17.775], [3.056, 9.17, 14.272], [1.82, 8.747, 15.184], [8.532, 5.404, 21.101], [6.091, 7.662, 18.826], [4.225, 8.335, 14.873], [5.888, 10.14, 15.435], [10.092, 4.85, 16.231], [4.212, 4.888, 16.642], [1.867, 11.239, 17.495], [6.231, 7.725, 15.971], [3.028, 5.452, 17.267], [5.267, 8.886, 15.982], [1.128, 8.606, 17.52], [3.354, 10.612, 14.275], [5.337, 1.552, 14.863]]}, "run_times": ["melt and quench of 2 cells with the learned potential PET-MAD, 64 runs (171 atoms): 2,041 to 5,690 s each on 4 vCPUs (AMD EPYC, Intel Xeon).", "r²SCAN relaxation, 128 runs (171 atoms): 149 to 889 s each on 16 vCPUs (AMD EPYC, Intel Xeon).", "HSE06 single point, 4 runs (171 atoms): 454 to 640 s each on 16 vCPUs (AMD EPYC, Intel Xeon)."]}